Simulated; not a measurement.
{"material": "amorphous Nb₀.₆Hf₀.₄O₁.₄N₀.₆ on 4H-SiC", "family": "amorphous insulators on GaN and silicon carbide", "design": {"channel": "4H-SiC", "host": "Nb", "guest": "Hf", "share": 0.4, "nitrogen": 0.3}, "what": "one cell of amorphous Nb₀.₆Hf₀.₄O₁.₄N₀.₆", "formula": "Hf14Nb21N21O49", "method": "Quenched from the melt with the learned potential PET-MAD, which also gave the vibrations, and relaxed with its cell in r²SCAN (our DFT code). The gap with vibrations is from one snapshot, so its difference from the gap at rest is noisy. A gap is at Γ. It passes over one filled level for every 20 anions, and up to as many empty ones that are spread over fewer than ten atoms. The number of empty levels that are passed over is 0 in r²SCAN, 0 in HSE06, and in dielectric-dependent PBE0 0 at rest and 1 in the snapshot. So those four gaps may not all end on the same level. With no empty level passed over in each, and the same filled ones, the gaps would be 2.63, 3.44, 3.53 and 3.30 eV. Our DFT code is version 0.2.0, and VASP is version 6.6.1, in our patched build r10. PET-MAD gives forces in two ways, as the gradient of its energy and by a quicker direct prediction, which needn't agree with it. This cell was quenched with the gradient, and the glasses in the method's own check against measurements with the direct forces. The optical permittivity is from r²SCAN in VASP.", "check_against_measurements": {"summary": "Barriers for holes were compared with 18 photoemission values from three groups, mostly of simple oxides on GaN. A change of insulator within one group's values was 0.63 eV off, against 1.03 eV for predicting no change, but among the metal oxides alone it was hardly better than predicting no change. Barriers for electrons failed the same check (1.6 eV off, no better than no change), and oxynitrides, the interface's own dipole and the other properties are unchecked.", "properties": {"barrier for holes": {"bar": "missed, with an error in a change of 0.63 eV, where 0.5 was allowed and predicting no change gives 1.03", "least_change_taken_as_resolved": "0.65 eV"}}, "failed": {"barrier for electrons": "an error in a change of 1.63 eV, against a bar of 0.50 and 1.60 for predicting no change"}}, "known_limit": "Against 12 measured cases on GaN and SiC, ten of this method's conduction edges were within about 0.8 eV, as often high as low. MgO's was about 3 eV too low, and that of an oxide of Al and Ti 1.5 eV too high. So a change in the barrier for electrons between insulators was no better than predicting none.", "caveats": ["By our own rule, a cell is partly crystallised if its cations' strongest Bragg peak is over half a perfect crystal's. Glassy ones have 0.15 to 0.4 of it, and some lie between.", "The hybrid's gaps of these glasses can miss those of real films by about 2 eV either way. Silica's is 9.9 eV against a measured 8.9 (Afanas'ev and Stesmans, 2000), and MgO's barriers on GaN are 2.3 eV for holes and 0.1 for electrons, against a measured 1.2 and 2.8 (Supardan and colleagues, 2019)."], "quench_ps": 13.8, "partly_crystallised": false, "density_g_cm3": 6.706, "optical_permittivity_zz": 6.095, "gap_ev": {"r2scan": 2.627, "hse06": 3.435, "dielectric_dependent_pbe0": 3.531, "dielectric_dependent_pbe0_with_vibrations": 3.359}, "cations": {"Hf": {"anions_around": 6.357, "median_bond_angstrom": 2.151}, "Nb": {"anions_around": 5.762, "median_bond_angstrom": 2.029}}, "largest_force_left_ev_angstrom": 0.045, "structure_from_learned_potential": {"lattice_angstrom": [[11.1, 0.0, 0.0], [0.0, 11.1, 0.0], [0.0, 0.0, 11.1]], "sites_fractional": [["O", 0.4061, 0.7532, 0.1198], ["Hf", 0.8168, 0.6338, 0.428], ["Nb", 0.6842, 0.2868, 0.9716], ["O", 0.5443, 0.7435, 0.6822], ["Hf", 0.3489, 0.4353, 0.8984], ["Hf", 0.7134, 0.3493, 0.6068], ["N", 0.6726, 0.5105, 0.738], ["O", 0.143, 0.9491, 0.8077], ["O", 0.6409, 0.5204, 0.1102], ["N", 0.1371, 0.6925, 0.5807], ["O", 0.5341, 0.9383, 0.5267], ["O", 0.8385, 0.5268, 0.2757], ["O", 0.1163, 0.72, 0.806], ["Nb", 0.7824, 0.7986, 0.0074], ["N", 0.4241, 0.5566, 0.243], ["Nb", 0.8194, 0.6018, 0.7179], ["Hf", 0.2168, 0.5803, 0.4441], ["Nb", 0.0079, 0.4838, 0.2476], ["Hf", 0.2006, 0.094, 0.382], ["Hf", 0.486, 0.1997, 0.7972], ["O", 0.6397, 0.5804, 0.3585], ["O", 0.3893, 0.3328, 0.7118], ["O", 0.5237, 0.357, 0.3126], ["N", 0.7406, 0.7625, 0.1846], ["N", 0.8767, 0.8282, 0.3863], ["Hf", 0.6879, 0.4109, 0.2526], ["Nb", 0.2497, 0.8758, 0.2162], ["O", 0.5894, 0.0449, 0.7227], ["O", 0.8145, 0.7189, 0.5992], ["Nb", 0.4797, 0.5055, 0.4225], ["N", 0.0384, 0.2376, 0.9568], ["O", 0.7589, 0.3244, 0.3999], ["O", 0.1584, 0.4385, 0.8496], ["O", 0.0101, 0.6297, 0.3924], ["O", 0.6098, 0.9766, 0.1849], ["Nb", 0.9863, 0.4017, 0.9312], ["O", 0.3605, 0.0656, 0.77], ["Nb", 0.1757, 0.8395, 0.6697], ["Nb", 0.4985, 0.5848, 0.6794], ["O", 0.5342, 0.7902, 0.3366], ["O", 0.1285, 0.1951, 0.6989], ["O", 0.2919, 0.1644, 0.5121], ["N", 0.7866, 0.659, 0.8811], ["Nb", 0.9496, 0.1072, 0.0567], ["Nb", 0.0355, 0.8156, 0.4204], ["N", 0.9562, 0.7895, 0.9755], ["N", 0.4876, 0.5816, 0.8621], ["O", 0.9392, 0.1582, 0.2127], ["O", 0.4458, 0.1881, 0.138], ["Nb", 0.4262, 0.734, 0.9384], ["O", 0.3099, 0.4209, 0.0796], ["O", 0.0334, 0.1361, 0.4492], ["N", 0.8555, 0.9538, 0.1093], ["O", 0.7081, 0.2773, 0.1417], ["O", 0.3201, 0.4137, 0.4453], ["Nb", 0.7656, 0.9229, 0.2455], ["O", 0.4853, 0.9014, 0.9191], ["Hf", 0.4903, 0.0306, 0.0694], ["Nb", 0.1401, 0.5643, 0.7205], ["O", 0.6067, 0.2046, 0.5449], ["O", 0.3338, 0.7922, 0.8044], ["O", 0.7951, 0.0134, 0.6349], ["Nb", 0.6562, 0.5456, 0.9255], ["N", 0.7294, 0.9137, 0.8927], ["N", 0.2622, 0.7394, 0.3349], ["N", 0.0633, 0.9255, 0.5647], ["N", 0.5371, 0.3633, 0.9258], ["O", 0.3135, 0.5485, 0.7244], ["O", 0.1369, 0.4553, 0.5792], ["O", 0.9913, 0.3424, 0.3281], ["Hf", 0.2566, 0.3108, 0.5971], ["Nb", 0.8811, 0.2053, 0.3837], ["Nb", 0.4051, 0.8262, 0.4308], ["O", 0.2288, 0.2186, 0.268], ["O", 0.822, 0.497, 0.5518], ["N", 0.7665, 0.0631, 0.3857], ["O", 0.9686, 0.5162, 0.7649], ["O", 0.1677, 0.758, 0.1015], ["N", 0.5577, 0.4515, 0.5605], ["N", 0.1779, 0.5176, 0.269], ["O", 0.3248, 0.8798, 0.5927], ["O", 0.6004, 0.714, 0.0052], ["N", 0.0069, 0.4761, 0.0769], ["Nb", 0.7513, 0.0554, 0.816], ["Hf", 0.3673, 0.3176, 0.2178], ["Hf", 0.4585, 0.9157, 0.725], ["Nb", 0.1041, 0.832, 0.9542], ["N", 0.8014, 0.4068, 0.9316], ["O", 0.3163, 0.2407, 0.9071], ["O", 0.3168, 0.971, 0.0904], ["O", 0.8043, 0.1442, 0.9679], ["N", 0.3997, 0.6388, 0.5053], ["O", 0.8691, 0.2293, 0.5691], ["Hf", 0.9781, 0.0913, 0.6313], ["Hf", 0.1778, 0.1325, 0.8655], ["N", 0.3394, 0.9635, 0.342], ["O", 0.296, 0.6131, 0.9744], ["Hf", 0.5707, 0.6785, 0.1925], ["O", 0.6846, 0.2474, 0.7668], ["Nb", 0.2871, 0.5951, 0.1571], ["Nb", 0.6626, 0.0507, 0.5285], ["O", 0.0902, 0.0088, 0.0151], ["O", 0.5818, 0.1237, 0.9386], ["O", 0.9295, 0.0682, 0.8008], ["O", 0.1023, 0.9343, 0.2986]]}, "structure_after_r2scan": {"lattice_angstrom": [[11.053, -0.083, 0.101], [-0.083, 11.134, 0.078], [0.101, 0.078, 11.125]], "sites_fractional": [["O", 0.408, 0.7558, 0.1203], ["Hf", 0.8166, 0.6334, 0.4257], ["Nb", 0.6816, 0.288, 0.9723], ["O", 0.5415, 0.7425, 0.682], ["Hf", 0.3473, 0.4349, 0.9035], ["Hf", 0.7149, 0.3497, 0.6038], ["N", 0.6721, 0.5106, 0.7389], ["O", 0.1443, 0.9485, 0.8068], ["O", 0.6436, 0.5208, 0.11], ["N", 0.1387, 0.6907, 0.5837], ["O", 0.5347, 0.9367, 0.5289], ["O", 0.8421, 0.5273, 0.2753], ["O", 0.112, 0.7195, 0.8081], ["Nb", 0.7837, 0.7995, 0.005], ["N", 0.4252, 0.5546, 0.2414], ["Nb", 0.8194, 0.6007, 0.716], ["Hf", 0.2149, 0.5776, 0.4471], ["Nb", 0.0085, 0.4835, 0.241], ["Hf", 0.2017, 0.0917, 0.3826], ["Hf", 0.4849, 0.2016, 0.7953], ["O", 0.6411, 0.5802, 0.3549], ["O", 0.3922, 0.3335, 0.7074], ["O", 0.5248, 0.3577, 0.314], ["N", 0.7417, 0.764, 0.1839], ["N", 0.8713, 0.8297, 0.3836], ["Hf", 0.6895, 0.4103, 0.2522], ["Nb", 0.2542, 0.873, 0.2196], ["O", 0.5893, 0.0458, 0.7228], ["O", 0.8167, 0.7176, 0.5959], ["Nb", 0.4794, 0.506, 0.4241], ["N", 0.036, 0.2379, 0.9539], ["O", 0.7594, 0.3233, 0.3995], ["O", 0.1583, 0.4396, 0.8529], ["O", 0.0089, 0.636, 0.3966], ["O", 0.607, 0.9755, 0.182], ["Nb", 0.9862, 0.401, 0.9291], ["O", 0.3598, 0.0656, 0.7706], ["Nb", 0.1703, 0.8383, 0.6701], ["Nb", 0.4963, 0.5847, 0.6801], ["O", 0.5353, 0.7895, 0.338], ["O", 0.1285, 0.1947, 0.6983], ["O", 0.29, 0.1635, 0.5114], ["N", 0.7909, 0.6598, 0.8788], ["Nb", 0.9461, 0.1077, 0.0548], ["Nb", 0.0281, 0.8178, 0.4218], ["N", 0.9591, 0.7889, 0.9817], ["N", 0.4887, 0.5798, 0.8662], ["O", 0.9347, 0.1533, 0.2112], ["O", 0.4485, 0.188, 0.1379], ["Nb", 0.4276, 0.733, 0.9393], ["O", 0.311, 0.4194, 0.0825], ["O", 0.0321, 0.1335, 0.4462], ["N", 0.8517, 0.9544, 0.1014], ["O", 0.7093, 0.2791, 0.1417], ["O", 0.3201, 0.412, 0.4446], ["Nb", 0.7632, 0.9244, 0.2416], ["O", 0.4884, 0.9002, 0.9182], ["Hf", 0.4885, 0.0309, 0.0683], ["Nb", 0.1401, 0.5659, 0.724], ["O", 0.6055, 0.2054, 0.5477], ["O", 0.3317, 0.7917, 0.8109], ["O", 0.7957, 0.0148, 0.6349], ["Nb", 0.6589, 0.5468, 0.9264], ["N", 0.7308, 0.9152, 0.8919], ["N", 0.2697, 0.7353, 0.3318], ["N", 0.0597, 0.9241, 0.5667], ["N", 0.535, 0.3623, 0.9286], ["O", 0.3154, 0.5512, 0.7293], ["O", 0.1417, 0.4548, 0.5849], ["O", 0.9891, 0.338, 0.3175], ["Hf", 0.2575, 0.3088, 0.5976], ["Nb", 0.8811, 0.2049, 0.382], ["Nb", 0.4061, 0.8268, 0.4324], ["O", 0.2315, 0.2166, 0.2684], ["O", 0.8248, 0.4966, 0.5493], ["N", 0.7632, 0.0643, 0.3838], ["O", 0.9691, 0.5122, 0.7633], ["O", 0.1666, 0.761, 0.1068], ["N", 0.5611, 0.4567, 0.5598], ["N", 0.1756, 0.5193, 0.274], ["O", 0.3238, 0.8776, 0.5954], ["O", 0.6034, 0.7136, 0.0044], ["N", 0.0124, 0.4783, 0.0732], ["Nb", 0.7503, 0.0585, 0.8154], ["Hf", 0.3715, 0.3174, 0.2177], ["Hf", 0.4561, 0.9179, 0.7267], ["Nb", 0.1081, 0.8326, 0.9565], ["N", 0.8024, 0.4098, 0.9326], ["O", 0.314, 0.2403, 0.9051], ["O", 0.3152, 0.9698, 0.0875], ["O", 0.7999, 0.1453, 0.9664], ["N", 0.3984, 0.6356, 0.5065], ["O", 0.8698, 0.2295, 0.5666], ["Hf", 0.9779, 0.0909, 0.6298], ["Hf", 0.1749, 0.1304, 0.8648], ["N", 0.3422, 0.9629, 0.3434], ["O", 0.2939, 0.6143, 0.9794], ["Hf", 0.5715, 0.6786, 0.1923], ["O", 0.6849, 0.2503, 0.7664], ["Nb", 0.2872, 0.5976, 0.1618], ["Nb", 0.6626, 0.0523, 0.5303], ["O", 0.0866, 0.0106, 0.0113], ["O", 0.5789, 0.1248, 0.9359], ["O", 0.9297, 0.0704, 0.8002], ["O", 0.1045, 0.9315, 0.3007]]}, "run_times": ["r²SCAN and HSE06 on the channel's crystal in our DFT code (8 atoms): 8 s on 16 vCPUs (Intel Xeon).", "melt and quench of the insulator on the channel with PET-MAD, 10 runs (274 atoms): 1,014 to 1,806 s each on 16 vCPUs (AMD EPYC, Intel Xeon).", "r²SCAN relaxation of the stack in our DFT code, 10 runs (370 atoms): 288 to 657 s each on 16 vCPUs (AMD EPYC, Intel Xeon).", "melt, quench and vibrations of the glass with PET-MAD, on its energy's gradient, 6 runs (105 atoms): 4,438 to 4,588 s each on 4 vCPUs (AMD EPYC).", "r²SCAN relaxation of the glass in our DFT code, 6 runs (105 atoms): 163 to 888 s each on 16 vCPUs (AMD EPYC, Intel Xeon).", "levels of the glass in our DFT code, once with HSE06 and twice with dielectric-dependent PBE0, 6 runs (105 atoms): 333 to 577 s each on 16 vCPUs (AMD EPYC, Intel Xeon)."]}